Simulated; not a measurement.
{"formula": "CaPt4Bi", "space_group": "F-43m", "property": "orbital make-up of the electronic states", "method": {"name": "r²SCAN, with Löwdin's projections of the states", "program": "our DFT code", "known_error": "In our tests on 61 crystals, our DFT code and VASP agreed within 0.05 eV on a centre and 1 point on a share nine times in ten, but another choice of orbitals often changes a share by 10 to 60% of itself, and typically moves a centre by 0.1 eV, or by 0.3 for an early metal's d and 0.7 for a metal's p."}, "notes": ["Our DFT code projects the states on free atoms' orbitals, made orthogonal by Löwdin's method, and our own script averages over energy, so counts and shares are approximate.", "A shell's centre is the mean energy of the middle 80% of its filled states, over all its element's atoms, and its marks are the means around their 10% and 90% points. Its count includes its share of the bonds, so a formally empty shell has one too.", "Energies are from the Fermi level, and states are counted down to −12 eV, or −17 for Bi 6s and Bi 6p. A shell may have gaps between its marks, so its centre is a mean and needn't be a level. Weight in a distant band can pull a mark far out, and the centre too.", "Densities of states are of both spins, and are converged to about 5%, except beside narrow peaks and in dips. Those at the Fermi level are averaged over about 0.1 eV, so beside a steep edge they take in its tail.", "The rest of the states lies in shells that aren't named, such as most elements' outer s, or in no orbital, as between the atoms. Most metals' empty p shells aren't projected on, so their neighbours' counts and shares take in part of that weight.", "The empty d shell of Ca is projected on for the shares, and not for the counts.", "The d shell of Ca is wide enough to take in part of the neighbours' states, so its weight at the Fermi level can be too high.", "These states are calculated without spin–orbit coupling, which would split Bi 6p and Pt 5d."], "caution": "The crystal's structure or ground state is in some doubt; see the notes after the results.", "structure": {"cell": {"a": 7.668}, "sites": [["Ca", "4a", 0, 0, 0], ["Pt", "16e", 0.6251, 0.6251, 0.6251], ["Bi", "4c", 0.25, 0.25, 0.25]], "relaxed_in": "r²SCAN", "starting_structure": "a calculated one from the Alexandria database"}, "values": {"filled_shells": {"Pt 5d": {"electrons_per_atom": 9.1, "centre_eV": -3.21, "lower_mark_eV": -5.4, "upper_mark_eV": -1.2}, "Bi 6s": {"electrons_per_atom": 1.9, "centre_eV": -11.13, "lower_mark_eV": -12.1, "upper_mark_eV": -3.3}, "Bi 6p": {"electrons_per_atom": 3.1, "centre_eV": -3.99, "lower_mark_eV": -6.3, "upper_mark_eV": -0.3}}, "states_at_the_fermi_level_per_eV_per_atom": 0.79, "mean_states_per_eV_per_atom_in_ranges_from_the_fermi_level": {"−1.5 to 0 eV": 0.73, "−0.3 to 0 eV": 0.89, "0 to 0.3 eV": 0.39, "0 to 1.5 eV": 0.51}, "shares_at_the_fermi_level_percent": {"Pt 5d": 48, "Bi 6p": 29, "Ca 3d": 6, "the rest": 17}, "states_at_the_fermi_level_per_eV_per_atom_of_its_element": {"Ca 3d": 0.27, "Pt 5d": 0.57, "Bi 6s": 0.01, "Bi 6p": 1.38}}, "ground_state": {"method": "r²SCAN", "program": "our DFT code", "energy_above_hull_meV_per_atom": 82, "magnetic_order": "none"}, "notes_on_the_results": {"notes": ["Within 1.5 eV of the Fermi level the density of states, per eV and atom and averaged over about 0.1 eV, is highest (1.79) at +0.80 eV. It stays above half of that from +0.68 to +0.93 eV. Within 1.5 eV of the Fermi level it is lowest (0.21) at +0.35 eV.", "The remaining notes are on the crystal's structure and ground state.", "Spin–orbit coupling takes the ground state's density of states at the Fermi level from 0.79 to 0.57 per eV per atom. So large a change may come from a sharp peak, and is then unreliable."]}, "run_times": {"this_property": ["Our DFT code, r²SCAN single point with density of states, 2 runs (6 atoms, 8×8×8 k-mesh, 15×15×15 k-mesh for the density of states): 31 s each on 4 vCPUs (AMD EPYC).", "Of these, the runs added for the analysis of the shells (methods run: r²SCAN) used 2.1 vCPU-minutes.", "Of these, the runs added for the analysis of the Fermi level (methods run: r²SCAN) used 2.1 vCPU-minutes.", "A calculation may also rest on runs that weren't added for it."]}}